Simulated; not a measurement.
{"step": "SiH2Cl2* → SiHCl2* + H*", "face": "Mo₃Si(110)", "about": "Part of a network of reactions for the thermal atomic layer deposition of Mo3Si on itself. The slab was cut from the crystal at rev-vdW-DF2's lattice (a = 4.891 Å), and is 6.7 Å thick, with its lowest 44% of atoms held and Si outermost. In rev-vdW-DF2 it had the lowest surface energy of 15 endings of 5 low-index faces that aren't polar, each in its smallest cell, at chemical potentials midway between those of the film's equilibria with its two neighbouring solids. In rev-vdW-DF2's tests of this slab with Cl, CO and an adatom, a finer k-mesh than the energies' moved an energy of adsorption by up to 0.008 eV (0.5%), a wider cell (where the site was the same) by 0.005 eV (0.3%), and more held layers by 0.05 eV (3.1%), where the percentages are of those energies' mean size.", "method": "Plane-wave PAW DFT in our DFT code. rev-vdW-DF2 made the structures and vibrations, from starts that learned potentials proposed, and r²SCAN+rVV10, optB88-vdW and RPBE are single points on those structures. optB88-vdW is close kin to rev-vdW-DF2, so their agreement shows little, and RPBE has no dispersion, so it binds large fragments too weakly. A star marks what is adsorbed. Each fragment is alone in its cell on a clean face, where a film that grows is crowded and rough. Energies are electronic, with no zero-point energy unless they say so. The slab is Mo48Si24, with its lowest 32 atoms held, in a cell of 1.35 nm² by 22.5 Å, with a dipole correction. Its k-mesh is 2×2 shifted for structures and 3×3 shifted for energies, which are extrapolated from a Gaussian smearing of 0.2 eV. Each energy had a search for lower electronic states. rev-vdW-DF2's also tested for a magnet, and the other methods have spin only where it found one. Wavenumbers are with the slab held still, so by the reduced mass the stretch of a bond to one of its atoms is too low, by up to about half where that atom is much the lighter. Reactants and products are each at their lowest found, and apart, from runs that aren't among those timed here. For a metal complex that any cycle doses, a whole silane, H2, O2, O3 and N2O, that is only among the forms in which it lands from the gas. Free molecules and solids were relaxed in rev-vdW-DF2 too, in cells and meshes of their own, and each method has one cutoff for them and the slab. Atoms count as bonded within 1.22 times the sum of their covalent radii plus 0.1 Å, and hollows of different stacking aren't told apart.", "search": "The learned potential PET-MAD began 18 scans and 40 guesses with the bonds half made, and refined the lowest, which it also tried at 24 other places. Another learned potential climbed from 32 copies of the lowest tops. DFT tried 3 of the lowest paths, and a lower one may exist. Moves between sites and conformers are taken to be faster than the step. One calculator jumped between all these structures, which is the likely cause of any warning on its trajectory's energy.", "known_errors": ["Against 15 barriers of small molecules on Ru, Rh, Ir and NiAl, derived from measurements (three are those of functionals that match molecular beams, one of them RPBE), the mean absolute error was 0.41 eV (46% of the mean size) in rev-vdW-DF2, 0.50 (55%) in r²SCAN+rVV10, 0.35 (39%) in optB88-vdW and 0.16 (18%) in RPBE. On average rev-vdW-DF2 put the 7 from the gas 0.56 eV (77%) too low, the 5 splittings on the surface 0.29 eV (31%) too low and the 3 recombinations 0.28 eV (22%) too high. In rev-vdW-DF2, 29 differences between them of over 0.2 eV (0.87 on average) were 58% off, and 86% had the right sign. So rev-vdW-DF2 missed our pass mark (0.2 eV and 25%, with differences under 50% off and 85% right in sign). RPBE met it. Trends between faces are barely tested. No measured case had a halogen, a precursor or a large ligand, or was on Mo or a silicide.", "A random 162 steps were searched again on PET-MAD alone, about three times as hard and from another seed. In rev-vdW-DF2 its top was over 0.1 eV lower (about 14% of a typical barrier) in 24, and that much higher in 11. Only 10 of the lower ones were converged saddles that lead to the products, and those were at most 0.5 eV lower.", "As a test of the program alone, VASP made r²SCAN+rVV10 single points on the same structures for 1099 steps of smaller fragments without spin. Its barriers differed from our DFT code's by a mean 0.004 eV (0.6% of their mean size), and by at most 0.03."], "outcome": "The top is a saddle that was converged on DFT's forces, with a negative curvature along its mode. DFT relaxations from its two sides gave the structures before and after it. Those could stop at 0.05 eV/Å, so either may be a shelf and no true minimum.", "top_above_the_reactants_eV": {"rev-vdW-DF2": 0.15, "r²SCAN+rVV10": 0.19, "optB88-vdW": 0.15, "RPBE": 0.14, "range": "0.05 eV, 32% of their mean size (0.04 eV without RPBE)"}, "top_above_the_free_molecule_eV": {"rev-vdW-DF2": -1.41, "r²SCAN+rVV10": -1.48, "optB88-vdW": -1.29, "RPBE": -0.62, "range": "0.86 eV, 72% of their mean size (0.19 eV without RPBE)", "signs": "agree"}, "reaction_energy_eV": {"rev-vdW-DF2": 0.22, "r²SCAN+rVV10": 0.29, "optB88-vdW": 0.22, "RPBE": 0.24, "range": "0.07 eV, 29% of their mean size (0.07 eV without RPBE)", "signs": "agree"}, "rates": {"about": "By transition-state theory, at kT/h over the highest in free energy of the top and the two sides, with no tunnelling, diffusion or count of equivalent paths. Where two fragments meet, a constant is per site, and is to be multiplied by both coverages. The adsorbate's atoms vibrate harmonically on a rigid slab, with imaginary modes and those under 50 cm⁻¹ raised to that, which understates the entropy of what is loosely bound.", "°C": [200, 300, 400], "forward": {"rev-vdW-DF2_zero_point_change_to_the_top_eV": -0.06, "rev-vdW-DF2_prefactor_over_the_top_at_300_°C_per_s": "1.2e+13", "log10_rate_constant_per_s": {"rev-vdW-DF2": [10.9, 11.4, 11.7], "r²SCAN+rVV10": [10.2, 10.7, 11.2], "optB88-vdW": [10.9, 11.3, 11.7], "RPBE": [10.7, 11.2, 11.6], "range": [0.7, 0.7, 0.5], "range_without_RPBE": [0.7, 0.7, 0.5]}}, "backward": "In every method its free energy only falls, so it's at the theory's ceiling of kT/h, about 1e13 per s.", "from_the_gas": {"about": "Of an ideal gas that is trapped at every collision, and then either leaves or takes this step, on 15 sites a nm².", "collisions_per_site_and_s_at_10_Pa": [8000.0, 7300.0, 6700.0], "log10_chance_per_collision": {"rev-vdW-DF2": [0.0, 0.0, 0.0], "r²SCAN+rVV10": [0.0, 0.0, 0.0], "optB88-vdW": [0.0, 0.0, 0.0], "RPBE": [0.0, -0.1, -0.3], "range": [0.0, 0.1, 0.3], "range_without_RPBE": [0.0, 0.0, 0.0]}}}, "in_rev-vdW-DF2": {"apart": {"SiH2Cl2*": "Si to 2 Mo and 2 Si; H to 1 Mo (×2)", "SiHCl2*": "Si to 2 Mo and 2 Si; H to 1 Mo", "H*": "H to 3 Mo"}, "along_the_path": {"before": {"eV_against_the_top_on_the_structures_mesh": -0.15, "parting_Si2–H3_Å": 1.7, "bonded": "Si to 2 Mo and 2 Si; H to 1 Mo (×2)"}, "top": {"eV_against_the_top_on_the_structures_mesh": 0.0, "parting_Si2–H3_Å": 2.28, "bonded": "Si to 2 Mo and 2 Si; H to 1 Mo (×2)"}, "after": {"eV_against_the_top_on_the_structures_mesh": -0.02, "parting_Si2–H3_Å": 2.6, "bonded": "Si to 2 Mo and 2 Si; H to 1 Mo and 1 Si; H to 1 Mo"}}, "at_the_top": {"bonds_to_the_slab_Å": {"Si2–Mo(s)": [2.48, 2.7], "Si2–Si(s)": [2.73, 2.74], "H3–Mo(s)": [1.79], "H4–Mo(s)": [1.85]}, "own_bonds_Å": {"Cl1–Si2": 2.11, "Si2–H4": 1.67, "Si2–Cl5": 2.11}, "bader_charge_e": -0.63, "bader_charges_e": {"Cl1": -0.72, "Si2": 1.65, "H3": -0.29, "H4": -0.55, "Cl5": -0.72}, "work_function_eV": {"clean": 4.7, "with_it": 5.08}, "d_band_centre_of_the_bonded_atoms_when_clean_eV": -0.28, "largest_move_of_a_slab_atom_Å": 0.18, "wavenumbers_cm-1": "476i 46 70 72 136 140 228 260 464 483 534 650 1258 1448 1581", "structure_Å": "Cl1 0.00 0.00 3.01; Si2 1.56 0.46 1.66; H3 0.72 2.52 1.16; H4 2.08 -1.11 1.41; Cl5 3.07 0.96 3.05; Mo(s) 2.03 -1.18 -0.44; Mo(s) 1.22 1.80 -0.40; Si(s) -0.40 -0.34 -0.06; Si(s) 3.64 0.97 -0.05"}}, "notes": ["In rev-vdW-DF2, r²SCAN+rVV10, optB88-vdW, RPBE the top lies below the reactants or the products, so the barrier is only the rise to the higher of those."], "run_times": ["a search for a fragment's poses with the learned potential PET-MAD (77 atoms): 263 s on 16 vCPUs (AMD EPYC).", "a search for a step's saddles with the learned potential PET-MAD (77 atoms): 281 s on 16 vCPUs (AMD EPYC).", "rev-vdW-DF2 search for a saddle and its ends in our DFT code, with the learned potential PET-MAD choosing the steps (77 atoms): 518 s on 16 vCPUs (AMD EPYC).", "rev-vdW-DF2 relaxation of a slab in our DFT code (72 atoms): 31 s on 16 vCPUs (AMD EPYC).", "rev-vdW-DF2 single point on a slab in our DFT code, with a search for lower electronic states, 3 runs (72 to 77 atoms): 19 to 259 s each on 16 vCPUs (AMD EPYC).", "r²SCAN+rVV10 single point on a slab in our DFT code, with a search for lower electronic states, 2 runs (72 to 77 atoms): 95 to 126 s each on 16 vCPUs (AMD EPYC).", "optB88-vdW single point on a slab in our DFT code, with a search for lower electronic states, 2 runs (72 to 77 atoms): 30 to 40 s each on 16 vCPUs (AMD EPYC).", "RPBE single point on a slab in our DFT code, with a search for lower electronic states, 2 runs (72 to 77 atoms): 37 to 39 s each on 16 vCPUs (AMD EPYC).", "searches for saddles and their ends with a learned potential, and not DFT (77 atoms): 20 s on one shared H100.", "rev-vdW-DF2 force constants of an adsorbate by finite differences in our DFT code (77 atoms): 336 s on 16 vCPUs (AMD EPYC)."]}